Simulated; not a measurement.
{"formula": "Sr2CaBN3", "space_group": "P4/mmm", "property": "point defect", "of": {"defect": "Mn on Ca's site"}, "method": {"name": "r²SCAN supercell at one k-point, searched from several starting structures in PBEsol, corrected for its size, and set against HSE06's band edges", "program": "VASP 6.6.1, with our DFT code for the band edges and the permittivity, and pydefect 0.10.1 for the correction", "known_error": "Twenty-nine levels of Ti to Cu, nearly all in tetrahedral semiconductors, were 0.2 eV from measured ones on average, but both in gaps of over 3.5 eV were 0.8 too high; formation energies were 0.5 eV off for Schottky and Frenkel pairs, nearly all in halides, and a like calculation of neutral oxygen vacancies was 0.8 eV off."}, "notes": ["Charges from +3 to −3 were calculated, in a supercell of 56 atoms whose images lie 10.5 Å apart. There, at one mean-value k-point, away from Γ, VASP relaxed 43 defect structures with PBEsol, and then, with r²SCAN, the best at each charge that the defect held. A relaxation stops, often at its first step in the second functional, once it is predicted to gain under 4 meV more in the first or 8 meV in the second, and that gain is counted. One that runs out of steps may have up to 50 meV left. The size correction (after Kumagai and Oba) uses a static permittivity of 24 to 124 by axis.", "Only the nearest neighbours are listed, so longer bonds may be left out.", "The remaining notes are on the crystal's structure and ground state.", "The gap in r²SCAN is typically 20 to 30% too narrow, by our tests."], "caution": "Some of these results are doubtful; see the notes after them.", "values": {"stable_charges": null, "transition_levels": null, "formation_energy_with_fermi_level_at_valence_band_top_eV": null, "formation_energy_with_fermi_level_in_mid_gap_eV": null}, "structure": {"cell": {"a": 3.716, "c": 8.379}, "sites": [["Sr", "2g", 0, 0, 0.2849], ["Ca", "1c", 0.5, 0.5, 0], ["B", "1d", 0.5, 0.5, 0.5], ["N", "1a", 0, 0, 0], ["N", "2h", 0.5, 0.5, 0.3392]], "relaxed_in": "r²SCAN", "starting_structure": "a calculated one, made by putting other elements into a structure from the Materials Project or the Crystallography Open Database and relaxing it with the learned potential PET-OMat"}, "ground_state": {"method": "r²SCAN", "program": "our DFT code", "energy_above_hull_meV_per_atom": 18, "magnetic_order": "none"}, "notes_on_the_results": {"notes": ["The band edges are HSE06's, by our DFT code, 1.7 eV apart. Aligned by the mean electrostatic potential, HSE06's valence-band top lies 0.41 eV below r²SCAN's, and its conduction-band bottom 0.04 eV above r²SCAN's, whose gap is 1.25 eV with the supercell's settings. Unless it is said below, a deep level stays put while those edges move, so its depth changes by that edge's shift.", "The defect's levels aren't settled, since at a charge of +3, +1 and 0 a run didn't finish or didn't settle.", "The study goes on without counting those runs of the defect, so none of the numbers below is settled. As the Fermi level rises through the gap, the defect's charge goes from +2 to +1, then 0, then −1. (+2/+1) lies 0.81 eV above the valence-band top and 0.89 eV below the conduction-band bottom. (+1/0) lies 1.30 eV above the valence-band top and 0.40 eV below the conduction-band bottom. (0/−1) lies 1.54 eV above the valence-band top and 0.16 eV below the conduction-band bottom.", "At a charge of +2, with one unpaired electron and 82% of the atoms' spin on one Mn, it has 3 N at 1.72 to 1.75 Å, where Ca had 6 N at 2.63 to 2.84 Å (of which 3 N are now 3.44 to 4.05 Å away), and lies 1.0 Å off the site, and 2 N atoms have moved 1.1 Å towards the defect's site. At a charge of +1, with two unpaired electrons and 92% of the atoms' spin on one Mn, it has 3 N at 1.77 to 1.85 Å, where Ca had 6 N at 2.63 to 2.84 Å (of which 3 N are now 3.46 to 4.07 Å away), and lies 1.0 Å off the site, and 2 N atoms have moved 0.9 to 1.1 Å towards the defect's site. At a charge of 0, with three unpaired electrons and 96% of the atoms' spin on one Mn, it has 3 N at 1.89 to 2.05 Å, where Ca had 6 N at 2.63 to 2.84 Å (of which 3 N are now 3.41 to 3.88 Å away), and lies 0.9 Å off the site, and one N atom has moved 1.1 Å towards the defect's site. At a charge of −1, with four unpaired electrons and 97% of the atoms' spin on one Mn, it has 2 N at 1.94 Å, where Ca had 6 N at 2.63 to 2.84 Å (of which 4 N are now 3.38 to 3.80 Å away), and lies 1.0 Å off the site.", "Formation energy, not settled: 1.83 eV with the Fermi level in mid-gap (0.17 eV at the valence-band top and 2.12 eV at the conduction-band bottom), under the conditions of growth that favour the defect most, with chemical potentials, counted from the elements at 0 K, of −0.53 eV for Mn and −0.53 eV for Ca, in equilibrium with solid Ca₃BN₃ from the Materials Project, solid Sr₃BN₃ (structure by analogy), solid Ca₃MnN₃ from the Materials Project, solid Sr₂N from the Materials Project and solid Sr₃B₂N₄ from OQMD. These energies put the crystal 18 meV per atom above its competing phases of other formulas, which is within the functional's error, so it is taken as level with them, which narrows the chemical potentials' range or fixes them.", "At a charge of +2 the defect can capture an electron from the conduction-band bottom, which frees 0.89 eV. Its luminescence isn't settled, since its levels aren't, so these numbers are only for information. The atoms then move, by 18.7 amu^½ Å in mass-weighted distance, and give 0.76 eV to phonons, so the emission peaks at 0.13 eV. Of that relaxation, 0.44 eV is the correction for the cell's size, mostly for the ions' polarisation beyond it. The motion and its forces are only those within the cell. By the forces that set off that motion, the phonons' mean energy is 80 meV, and so the Huang–Rhys factor is 9.5. That makes the band 0.58 eV wide at half its height in the cold, and 0.61 eV at 300 K. The two states' parabolas cross 0.01 eV up, which is the classical barrier to capture without light. Any error in HSE06's gap passes into these energies.", "At a charge of +3, +1, 0, −2 and −3 at least one starting structure didn't settle, or rearranged the whole cell, and is left out. Where Mn has a partly filled d or f shell, its levels are less sure, since r²SCAN misplaces such a shell. The spin isn't settled, since with three unpaired electrons the charge of +2 lies only about 0.04 eV higher than with one."]}, "run_times": {"this_property": ["Our DFT code, r²SCAN single point (7 atoms, 72 k-points): 5 s on 4 vCPUs (AMD EPYC).", "Our DFT code, HSE06 single point with band energies (7 atoms, 128 k-points, bands at 1 k-point): 24 s on 16 vCPUs (AMD EPYC).", "Our DFT code, r²SCAN single point with band energies (7 atoms, 216 k-points, bands at 4 k-points): 5 s on 4 vCPUs (AMD EPYC).", "Our DFT code, r²SCAN DFPT Γ-point phonons, permittivity and Born charges with their ground state (7 atoms, 196 k-points, further k-points of its own for the field's response): 16 s on 16 vCPUs (AMD EPYC).", "Our DFT code, r²SCAN DFPT Γ-point phonons with their ground state (7 atoms, 768 k-points): 27 s on 16 vCPUs (AMD EPYC).", "pydefect, finite-size charge corrections, 45 runs: 2 to 4 s each on 4 vCPUs, summing to 1.7 min.", "Its runs, timed or not, include those on the perfect crystal, and any on an element, but not those behind its hull of competing phases."]}}